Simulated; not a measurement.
{"formula": "AgPdSbSe3", "space_group": "P2_12_12_1", "property": "band gap", "method": {"name": "HSE06, without phonons or spin–orbit coupling, but for the values that name the coupling", "program": "dft", "known_error": "In our tests on nine compounds of Pd, Pt or Ir without moments, none an oxide, fluoride or chloride, HSE06 missed the measured gap by 0.3 eV on average, either way."}, "notes": ["HSE06's band edges were sought on its k-mesh, at points where the ground state's bands lie at or near their edges, and where its own levels pointed to a narrower gap. So a place that symmetry doesn't fix is usually taken from those bands, and is only rough.", "The change that spin–orbit coupling makes to the gap is from HSE06 made self-consistent with it.", "Coordinates of k are in the reciprocal axes of the conventional cell."], "caution": "The crystal's structure or ground state is in some doubt; see the notes after the results.", "structure": {"cell": {"a": 4.88, "b": 8.28, "c": 14.028}, "sites": [["Ag", "4a", 0.0488, 0.1841, 0.4493], ["Pd", "4a", 0.0247, 0.5944, 0.7402], ["Sb", "4a", 0.0597, 0.1801, 0.1324], ["Se", "4a", 0.1987, 0.1015, 0.9197], ["Se", "4a", 0.2422, 0.3336, 0.7076], ["Se", "4a", 0.3023, 0.444, 0.4012]], "relaxed_in": "r²SCAN+rVV10", "starting_structure": "a calculated one from the Open Quantum Materials Database"}, "values": {"band_gap_eV": 1.03, "gap_type": "indirect", "valence_top_at": "near k = (0.38, 0.2, 0)", "conduction_bottom_at": "near k = (0.33, 0, 0)", "least_direct_gap_eV": 1.08, "least_direct_gap_at": "near k = (0.33, 0, 0)", "band_gap_with_spin_orbit_eV": 1.0, "least_direct_gap_with_spin_orbit_eV": 1.04}, "ground_state": {"method": "r²SCAN+rVV10", "program": "dft", "energy_above_hull_meV_per_atom": 22, "band_gap_eV": 0.6, "band_gap_with_spin_orbit_eV": 0.58, "magnetic_order": "none"}, "notes_on_the_results": {"notes": ["At their nearest, the two edges' k-points lie 0.16 Å⁻¹ apart.", "The remaining notes are on the crystal's structure and ground state.", "The crystal's relaxation moved far from the starting structure."]}, "run_times": {"this_property": ["HSE06 single point with band energies (24 atoms, 30 k-points, bands at 13 k-points): 99 s on 32 vCPUs (AMD EPYC).", "HSE06 single point with band energies (24 atoms, 6 k-points, bands at 1 k-point): 32 s on 16 vCPUs (AMD EPYC).", "HSE06 single point (24 atoms, 30 k-points): 48 s on 32 vCPUs (AMD EPYC).", "HSE06+SOC single point with band energies (24 atoms, 6 k-points, bands at 1 k-point): 2.4 min on 32 vCPUs (AMD EPYC).", "Together these used 2.7 vCPU-hours."]}}